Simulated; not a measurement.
{"formula": "Sr5V3O12Br", "space_group": "P6_3/m", "property": "elastic stiffness", "method": {"name": "r²SCAN, from the stresses under strains of about 1% with the atoms relaxed, at 0 K", "program": "dft", "known_error": "In our tests of r²SCAN on semiconductors and insulators without moments, the bulk modulus was typically 6% from the measured one (167 crystals), and the shear modulus 4%, mostly too high (57)."}, "notes": ["The constants are the independent ones, in Voigt's notation, with x along a and y in the plane of a and b.", "The first three moduli are a polycrystal's, as Hill's means of Reuss's and Voigt's bounds, and they give the sound speeds and the Debye temperature. The hydrostatic bulk modulus is a single crystal's, in the limit of zero pressure. The minimum conductivity is Cahill's estimate of what vibrations alone would carry in the same solid fully disordered, at high temperature, and isn't the crystal's.", "An elastically stable crystal can still have unstable vibrations.", "The remaining notes are on the crystal's structure and ground state.", "In our tests on thirteen oxides of pentavalent V, the gap in r²SCAN was from 13% narrower than the measured one to 30% wider, and more often wider."], "structure": {"cell": {"a": 10.353, "c": 7.271}, "sites": [["Sr", "4f", "1/3", "2/3", 0.0035], ["Sr", "6h", 0.2611, 0.005, 0.25], ["V", "6h", 0.4103, 0.3744, 0.25], ["O", "6h", 0.1531, 0.6598, 0.25], ["O", "6h", 0.532, 0.1343, 0.25], ["O", "12i", 0.0964, 0.3568, 0.5627], ["Br", "2b", 0, 0, 0]], "relaxed_in": "r²SCAN", "starting_structure": "a calculated one from the Materials Project"}, "values": {"bulk_modulus_GPa": 55.6, "shear_modulus_GPa": 29.9, "young_modulus_GPa": 76.0, "poisson_ratio": 0.27, "elastically_stable": true, "elastic_constants_GPa": {"C11": 81.0, "C12": 16.7, "C13": 57.9, "C33": 144, "C44": 32.9}, "density_g_per_cm3": 4.25, "hydrostatic_bulk_modulus_GPa": 47.8, "bulk_modulus_bounds_GPa": [47.8, 63.4], "shear_modulus_bounds_GPa": [28.6, 31.1], "universal_anisotropy_index": 0.77, "bulk_over_shear_modulus": 1.86, "young_moduli_along_x_y_z_GPa": [56.9, 56.9, 75.1], "linear_compressibilities_along_x_y_z_per_TPa": [11.7, 11.7, -2.47], "longitudinal_sound_speed_km_per_s": 4.74, "transverse_sound_speed_km_per_s": 2.65, "mean_sound_speed_km_per_s": 2.95, "debye_temperature_K": 348, "minimum_lattice_thermal_conductivity_W_per_m_K": 0.88}, "ground_state": {"method": "r²SCAN", "program": "dft", "energy_above_hull_meV_per_atom": 0, "magnetic_order": "none"}, "run_times": {"this_property": ["r²SCAN relaxation in a fixed cell for the elastic constants, 5 runs (42 atoms, 36 k-points): from 21 s (3 steps) to 72 s (5 steps) on 16 vCPUs (AMD EPYC), summing to 3.8 min."]}}